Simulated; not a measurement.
{"material": "amorphous Sb₁₄Si₁₀Te₆₁Se₁₅", "nominal_atomic_percent": {"Sb": 14.0, "Se": 15.0, "Si": 10.0, "Te": 61.0}, "how_its_cells_were_made": "A learned potential (a NEP) cooled 6 melts of about 100 atoms (starting temperature 1200 K) at 0.7 K/ps, under 0.3 GPa, and another, PET-MAD, annealed them. VASP, in r²SCAN+rVV10 without spin, then relaxed each glass's atoms and volume at 0 K. The melts were cooled under a load, which was chosen to bring six trial glasses near their measured densities. So fast a quench leaves more disorder than a real glass has, and the composition may really crystallise or unmix.", "cells": 6, "density": {"method": "The volume that VASP's r²SCAN+rVV10 gave after the learned potential's quench.", "known_error": "It was about 4% under the measured density in 32 chalcogenide glasses and films.", "g_per_cm3": 5.25}, "thermal_conductivity": {"method": "Calculated by the harmonic theory of Allen and Feldman, in r²SCAN+rVV10 without spin, by our plane-wave PAW DFT code. That relaxed each cell's atoms again at its volume, to 0.003 eV/Å, and found its force constants by perturbation theory, at 300 eV and Γ. They were interpolated to 4×4×4 wavevectors. The long-ranged forces of the Born charges are left out in every cell, where the filled and empty levels at that k-point, which may be a defect's, lie within 0.5 eV, and the levels there are smeared by 0.05 eV. A mode's diffusivity sums its couplings to the others by the heat flux, and we gave that sum's delta function a Gaussian's standard deviation of 0.29 meV, which is four spacings of the lower half of the modes. The modes have Bose–Einstein statistics, and the structure is frozen at every temperature. Anharmonicity, the long free paths of sound waves, any electrons' heat and a film's interfaces are left out.", "known_error": "It usually reads low, and it failed its check on changes. For about 35 chalcogenide glasses and films at room temperature, it gave a median of about 0.75 of the measured value, and 0.6 to 1.15 for eight in ten. Most bulk selenides read about 0.7, as did Ge₂Sb₂Te₅, the best-measured film, while one laboratory's films and two Te-rich glasses mostly read high. It followed the changes among bulk Ge–Ga–Se glasses, but among like tellurides it did worse than assuming none. Other temperatures are unchecked, and many such glasses soften or crystallise below 600 K.", "numerical_tests": "In tests on about ten chalcogenide cells, another k-point moved the value at 300 K by up to 4%, and the recommended 500 eV by about 1% at most. Leaving out the Born charges' forces lowered it by 2 to 6%. VASP's force constants, with our own sum, gave 7% more in one cell. Twice the atoms moved GeSe₂'s by −1 ± 3%.", "cautions": ["Some of these results are doubtful; see the notes after them."], "at_300_k_w_per_m_k": 0.132, "its_standard_error_over_the_cells": 0.003, "by_cell_at_300_k_w_per_m_k": {"1": 0.127, "2": 0.137, "3": 0.137, "4": 0.12, "5": 0.137, "6": 0.134}, "thermal_diffusivity_at_300_k_mm2_per_s": 0.115, "by_temperature_w_per_m_k": {"100 K": 0.125, "150 K": 0.129, "200 K": 0.131, "250 K": 0.131, "300 K": 0.132, "400 K": 0.132, "500 K": 0.132, "600 K": 0.133}, "notes_on_the_results": {"cautions": ["In cells 4, 5 and 6, some interpolated modes away from Γ are imaginary, and are left out."]}}, "minimum_thermal_conductivity": {"method": "Cahill and Pohl's formula, for comparison, with the speeds of sound from Voigt's averages of VASP's r²SCAN+rVV10 elastic constants. For those a learned potential proposed how the ions follow a strain.", "known_error": "It reads high. For about 35 chalcogenides, the value at 300 K was a median 1.3 times the measured one, and 1.1 to 2.1 for eight in ten. Such cells' Young's moduli average about 14% under the measured ones, so the speeds are probably a little low.", "longitudinal_and_transverse_speeds_km_per_s": [2.16, 1.13], "at_300_k_w_per_m_k": 0.23, "at_high_temperature_w_per_m_k": 0.23}, "thermodynamics": {"method": "Our harmonic sums over the same r²SCAN+rVV10 modes of our DFT code, at constant volume.", "known_error": "They weren't checked against measurements. They leave out anharmonicity, expansion, the glass transition and the configurational entropy.", "heat_capacity_j_per_g_k": {"100 K": 0.177, "150 K": 0.198, "200 K": 0.208, "250 K": 0.214, "300 K": 0.218, "400 K": 0.222, "500 K": 0.224, "600 K": 0.225}, "vibrational_entropy_at_300_k_j_per_k_and_mole_of_atoms": 47.1, "zero_point_energy_mev_per_atom": 22.2}, "vibrations": {"method": "Our sums over the same harmonic r²SCAN+rVV10 modes and Allen–Feldman diffusivities of our DFT code, with the cells pooled. A participation ratio is 1 where all atoms share a mode's energy equally.", "known_error": "They weren't checked against measurements. In four cells of various glasses, VASP's wavenumbers agreed within about 5 cm⁻¹ (root mean square). So small a cell describes the lowest band poorly, and overstates a localised mode's participation ratio.", "columns": ["per cent of the modes", "their mean diffusivity in mm²/s", "per cent of the conductivity at 300 K", "their mean participation ratio at Γ"], "by_wavenumber_per_cm": {"0 to 50": [23.7, 0.271, 58.1, 0.44], "50 to 100": [32.1, 0.115, 33.2, 0.38], "100 to 150": [17.9, 0.038, 6.0, 0.18], "150 to 200": [14.7, 0.02, 2.5, 0.12], "200 to 250": [1.7, 0.0, 0.0, 0.04], "250 to 300": [0.1, 0.0, 0.0, 0.03], "300 to 350": [2.8, 0.003, 0.1, 0.03], "350 to 400": [3.6, 0.004, 0.1, 0.03], "400 to 450": [2.9, 0.003, 0.0, 0.03], "450 to 500": [0.4, 0.0, 0.0, 0.03], "500 to 550": [0.1, 0.0, 0.0, 0.02]}}, "run_times": ["r²SCAN+rVV10 relaxation, perturbation theory and Allen–Feldman sums in our DFT code, 6 runs (100 atoms): 2,639 to 3,579 s each on 16 vCPUs (AMD EPYC)."]}